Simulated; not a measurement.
{"formula": "Li2UTe3", "space_group": "C2/m", "property": "band gap", "method": {"name": "HSE06, without phonons or spin–orbit coupling", "program": "dft", "known_error": "We have no test on such magnets, and in our tests on four magnetic dioxides of actinides HSE06 missed the measured gap by 0.3 eV on average."}, "notes": ["The least direct gap is taken within one spin.", "HSE06's band edges were sought on its k-mesh, at points where the ground state's bands lie at or near their edges, and where its own levels pointed to a narrower gap. So a place that symmetry doesn't fix is usually taken from those bands, and is only rough.", "HSE06 with spin–orbit coupling isn't set up here for magnets.", "Spin–orbit coupling, which is left out, splits a partly filled f shell, and may change this gap markedly.", "Coordinates of k are in the reciprocal axes of the conventional cell.", "The remaining notes are on the crystal's structure and ground state.", "A partly filled 5f shell has several states in r²SCAN, and a calculation can end in one that is up to 0.1 eV per atom above the lowest, with another gap and another ranking of the magnetic orders. In our tests, r²SCAN's volumes for metals with moments on uranium ran from 4% too small to 7% too large.", "DFT can miss strong correlation in the 5f bands of uranium, so the real states at the Fermi level may be quite different.", "r²SCAN+rVV10 can give a metal moments that are too large, or that the real one lacks, and can choose the wrong order."], "caution": "Some of these results are doubtful; see the notes after them.", "structure": {"cell": {"a": 7.469, "b": 12.986, "c": 7.39, "beta": 109.67}, "sites": [["Li", "2a", 0, 0, 0], ["Li", "2d", 0, 0.5, 0.5], ["Li", "4g", 0, 0.3284, 0], ["U", "4h", 0, 0.1663, 0.5], ["Te", "4i", 0.2478, 0, 0.7573], ["Te", "8j", 0.2489, 0.1677, 0.2484]], "relaxed_in": "r²SCAN+rVV10", "starting_structure": "a calculated one, made by putting other elements into a structure from the Materials Project or the Crystallography Open Database and relaxing it with the learned potential PET-OMat"}, "values": {"band_gap_eV": 1.59, "gap_type": "indirect, but nearly direct", "valence_top_at": "zone-boundary point k = (0, 1, 0)", "conduction_bottom_at": "near k = (0, 0.67, 0)", "least_direct_gap_eV": 1.62, "least_direct_gap_at": "zone-boundary point k = (0, 1, 0)"}, "ground_state": {"method": "r²SCAN+rVV10", "program": "dft", "energy_above_hull_meV_per_atom": 36, "band_gap_eV": 0.0, "band_gap_with_spin_orbit_eV": 0.0, "magnetic_order": "ferromagnetic", "kind_of_order_is_decided_in_this_method": false}, "notes_on_the_results": {"notes": ["At their nearest, the two edges' k-points lie 0.16 Å⁻¹ apart.", "Both edges belong to the majority spin.", "HSE06's state is the lower of two that were found with the d or f orbitals filled differently, by 1 meV per atom.", "The structure was relaxed as a metal's, since r²SCAN+rVV10 leaves it no gap.", "The remaining notes are on the crystal's structure and ground state.", "The ground state's moments on uranium are the spins alone, without the orbital moments that spin–orbit coupling brings. The real moments on uranium, and their order, may be quite different, and in many such metals they vanish.", "The magnetic order is undecided, since the states that were compared may fill their orbitals differently.", "The ground state's bands, in r²SCAN+rVV10, touch or overlap only slightly, and that functional can close a real gap.", "Spin–orbit coupling takes the ground state's density of states at the Fermi level from 0.17 to 0.00 per eV per atom."]}, "run_times": {"this_property": ["HSE06 single point with band energies, 2 runs (12 atoms, 60 k-points, bands at 9 k-points, spin-polarised): 26 to 39 min each on 32 vCPUs (Intel Xeon).", "PBEsol+U single point, 2 runs (12 atoms, 8 k-points, spin-polarised): 30 to 39 s each on 4 vCPUs (Intel Xeon).", "PBEsol+U search for the lowest filling of the orbitals (12 atoms, 8 k-points, spin-polarised, light settings): 30 s on 4 vCPUs (Intel Xeon).", "Together these used 35 vCPU-hours."]}}